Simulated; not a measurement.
{"formula": "Sm2Te3", "space_group": "Pnma", "property": "band gap", "method": {"name": "HSE06, without phonons or spin–orbit coupling", "program": "our DFT code", "known_error": "We have no test on a narrow gap among heavy atoms with 4f electrons in the core, and in our tests on 56 compounds of Tl, Pb or Bi, HSE06 without spin–orbit coupling missed the measured gap by 0.5 eV on average, and was usually too wide."}, "notes": ["Spin–orbit coupling, which is left out, may narrow or close this gap.", "In our tests on 257 tellurides, it took 0.2 eV off the gap in the median, and up to 0.6.", "Real 4f levels can lie within the gap, and absorb light below it.", "The gap with spin–orbit coupling isn't calculated, since our PAW files with 4f electrons in the core are only scalar-relativistic.", "The remaining notes are on the crystal's structure and ground state.", "Sm is calculated as trivalent, with its 4f electrons held in the core, so their moment and levels are left out. Its PAW file is pslibrary's, regenerated with an added f projector that was set by agreement with VASP.", "Sm's empty 4f level may really lie below the conduction band, and narrow the gap."], "caution": "The crystal's structure or ground state is in some doubt; see the notes after the results.", "structure": {"cell": {"a": 12.142, "b": 4.348, "c": 11.895}, "sites": [["Sm", "4c", 0.0172, 0.25, 0.1877], ["Sm", "4c", 0.1961, 0.25, 0.4979], ["Te", "4c", 0.1186, 0.25, 0.9431], ["Te", "4c", 0.2756, 0.25, 0.1969], ["Te", "4c", 0.4571, 0.25, 0.8763]], "relaxed_in": "r²SCAN+rVV10", "starting_structure": "a calculated one from the Materials Project"}, "values": {"band_gap_eV": 0.38, "gap_type": "direct", "valence_top_at": "Γ", "conduction_bottom_at": "Γ", "least_direct_gap_eV": 0.38, "band_gap_with_spin_orbit_eV": null}, "measured": ["Measured: band gap 0.7 eV."], "ground_state": {"method": "r²SCAN+rVV10", "program": "our DFT code", "energy_above_hull_meV_per_atom": 0, "band_gap_eV": 0.14, "magnetic_order_without_4f_moments": "none"}, "notes_on_the_results": {"notes": ["The remaining notes are on the crystal's structure and ground state.", "Learned potentials relaxed some other structures of this formula and put them higher, and DFT didn't calculate them, so one may still be lower.", "A further run in VASP shows that spin–orbit coupling may open, close or invert a gap in the ground state."]}, "run_times": {"this_property": ["Our DFT code, HSE06 single point with band energies, 3 runs (20 atoms, 24 k-points): from 3.9 min (bands at 5 k-points) to 6.3 min (bands at 2 k-points) on 32 vCPUs (AMD EPYC), summing to 15 min."]}}